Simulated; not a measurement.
{"formula": "MnV2TeO7", "space_group": "P-1", "property": "magnetic ordering temperature, exchange couplings and magnons", "method": {"name": "r²SCAN+U (U = 1.7 eV on Mn and 1 eV on V) fit to collinear orders' energies, with a classical Monte Carlo", "program": "The DFT code and UppASD 6.0.2", "known_error": "On oxides and fluorides with a U it was mostly too low, and came within a quarter of the measured ordering temperature for 7 of 9 in our first test but only 1 of 11 in a second, where it gave 0.1 to 2 times the measured one, and it was far too high for a ferromagnetic iodide."}, "notes": ["The couplings are from the energies of collinear orders, with the relaxed crystal held. 25 runs were made, in cells of up to 44 atoms. The k-meshes have 18 to 36 points.", "The Curie–Weiss temperature is much rougher than an ordering temperature, and can have the wrong sign where couplings compete.", "A coupling's neighbours are the number of such pairs that an atom of its first site has, on average.", "With a U the couplings and magnons may still be too strong. Classical spins order too low, which can hide that in the temperature.", "An element's sites are numbered as they come in the structure.", "The values leave out spin–orbit coupling.", "The remaining notes are on the crystal's structure and ground state.", "In our tests on oxides, the gap in r²SCAN with a U missed measured ones by 0.5 eV on average, and was about as often too wide as too narrow.", "r²SCAN+U can choose the wrong magnetic order, or give one to a crystal that really has none."], "structure": {"cell": {"a": 6.71, "b": 6.906, "c": 7.843, "alpha": 94.22, "beta": 113.66, "gamma": 114.83}, "sites": [["Mn", "2i", 0.0573, 0.4322, 0.3213], ["V", "2i", 0.0081, 0.0671, 0.8268], ["V", "2i", 0.4737, 0.6129, 0.8306], ["Te", "2i", 0.4452, 0.8088, 0.2143], ["O", "2i", 0.0529, 0.1317, 0.3474], ["O", "2i", 0.1542, 0.7568, 0.2463], ["O", "2i", 0.2345, 0.0911, 0.0852], ["O", "2i", 0.2509, 0.595, 0.6173], ["O", "2i", 0.2888, 0.7251, 0.9417], ["O", "2i", 0.3224, 0.3181, 0.8667], ["O", "2i", 0.3538, 0.5147, 0.2457]], "relaxed_in": "r²SCAN+U (U = 1.7 eV on Mn and 1 eV on V)", "starting_structure": "a measured one from the Crystallography Open Database"}, "values": {"curie_temperature_K": 49, "mean_field_temperature_K": 191, "curie_weiss_temperature_K": 111, "model_keeps_the_order": true, "magnon_bandwidth_meV": 117, "spin_wave_stiffness_meV_Å2": 13, "exchange_stiffness_pJ_per_m": 0.25, "mean_spins_with_what_they_induce_μB": {"Mn": 5.0, "V1": 1.0, "V2": 1.0}, "chief_couplings": [{"pair": "V1–V1", "distance_Å": 2.96, "neighbours": 1, "J_meV": 3.0}, {"pair": "V1–V2", "distance_Å": 3.06, "neighbours": 1, "J_meV": 5.4}, {"pair": "V1–V2", "distance_Å": 3.65, "neighbours": 1, "J_meV": -1.6}, {"pair": "V1–V2", "distance_Å": 3.74, "neighbours": 1, "J_meV": 3.3}, {"pair": "Mn–V2", "distance_Å": 3.13, "neighbours": 1, "J_meV": 9.9}, {"pair": "Mn–V2", "distance_Å": 3.56, "neighbours": 1, "J_meV": 27.7}, {"pair": "V2–V2", "distance_Å": 3.15, "neighbours": 1, "J_meV": -0.8}, {"pair": "Mn–V1", "distance_Å": 3.34, "neighbours": 1, "J_meV": 19.7}, {"pair": "Mn–V1", "distance_Å": 3.87, "neighbours": 1, "J_meV": -0.8}, {"pair": "Mn–V1", "distance_Å": 4.28, "neighbours": 1, "J_meV": 0.43}, {"pair": "Mn–V1", "distance_Å": 4.9, "neighbours": 1, "J_meV": 0.5}, {"pair": "Mn–Mn", "distance_Å": 3.36, "neighbours": 1, "J_meV": 6.6}, {"pair": "Mn–Mn", "distance_Å": 5.01, "neighbours": 1, "J_meV": -0.6}, {"pair": "Mn–Mn", "distance_Å": 5.06, "neighbours": 1, "J_meV": 1.3}]}, "ground_state": {"method": "r²SCAN+U", "program": "dft", "energy_above_hull_meV_per_atom": 0, "magnetic_order": "ferromagnetic"}, "notes_on_the_results": {"notes": ["They are fitted to E = −Σ J e·e over pairs of unit vectors, so a positive J favours parallel spins. There are 16 couplings, out to 5.1 Å, which take in those of longer bonds. Of the couplings, 2 are too small to tell from none, and taken as none. The fit misses the energies by 0.11 meV per spin, where those energies span 40 meV per spin.", "All of one atom's couplings add up to: Mn +64.9, V1 +30.0, V2 +43.9 meV.", "In the model this order is stable against every small turn, so no spiral, canting or other order lies lower.", "The magnons are from linear spin-wave theory without anisotropy. Their stiffness is the geometric mean of three principal values that run from 1.9 to 75 meV Å².", "With the same couplings, quantum spins that all had one S would have mean-field and Curie–Weiss temperatures (S + 1)/S times as large as these classical ones. But the model's moments differ in size, and if the real spins do too, no such factor holds."]}, "run_times": {"this_property": ["r²SCAN+U single point, 25 runs (spin-polarised): from 10 s (22 atoms, 36 k-points) to 23 s (44 atoms, 18 k-points) on 16 vCPUs (AMD EPYC), summing to 6.5 min.", "UppASD, classical Heisenberg Monte Carlo temperature scan with the model's ground state and spin waves (6 spins and 23 couplings per cell, supercells of some thousands of spins): 14 s on 16 vCPUs (Intel Xeon).", "Together these used 1.8 vCPU-hours."]}}